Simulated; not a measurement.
{"formula": "BaW2O6(TeO3)", "space_group": "Pnma", "property": "relaxed structure and formation energy", "method": {"name": "r²SCAN", "program": "our DFT code", "known_error": "On oxides and halides in our tests, it missed measured formation enthalpies by 0.07 eV per atom and volumes by 1% on average. Its competing phases and elements may have used any of our builds. Put on one zero, their energies agreed within 0.13 meV per atom in nine of ten, but about one magnetic run in fifty ended in another state."}, "notes": ["The values with spin–orbit coupling rest on a further run, with no atom moved. All the others leave it out. In our tests on six compounds, our DFT code and VASP differed by 0.01 eV per atom on average in the coupling's effect on the formation energy.", "The hull is built from a list of measured and predicted phases of these elements, in the same method. Most of those were relaxed by a learned potential and then loosely by DFT, which in a few left the potential's cell as it was.", "In our tests the cohesive energies of 22 transition metals missed by 0.4 eV per atom on average, and a compound carries its elements' errors in proportion.", "A label such as W1 counts that element's sites, in the structure's order.", "The formation energy is relative to bcc Ba, bcc W, trigonal Te and O₂ molecules.", "In a wide-gap oxide of Ti, V, Nb, Ta, Mo or W, the gap in r²SCAN is typically 0 to 15% below the measured edge of absorption, by our tests.", "With spin–orbit coupling a gap in r²SCAN is usually too narrow, so it needn't be nearer the real one than the gap without."], "caution": "Some of these results are doubtful; see the notes after them.", "values": {"formation_energy_eV_per_atom": -2.291, "energy_above_hull_meV_per_atom": 0, "cohesive_energy_eV_per_atom": 5.81, "band_gap_eV": 3.35, "gap_is_direct": false, "least_direct_gap_eV": 3.38, "density_g_per_cm3": 6.65, "volume_Å3_per_atom": 14.92, "magnetic_order": "none", "formation_energy_with_spin_orbit_eV_per_atom": -2.277, "band_gap_with_spin_orbit_eV": 3.24, "least_direct_gap_with_spin_orbit_eV": 3.3, "dimensions_of_bonding": 3, "is_polar": false, "nearest_neighbours_Å": {"W–O": 1.75, "Te–O": 1.89, "Ba–O": 2.68}, "neighbours": {"Ba": "12 O at 2.68 to 3.29 Å [distorted BaO₁₂ cuboctahedron]", "W1": "6 O at 1.75 to 2.18 Å [WO₆ octahedron, uneven bonds, angles 79 to 101°]", "W2": "6 O (3 at 1.78 to 1.80 and 3 at 2.03 to 2.15 Å) [WO₆ octahedron, uneven bonds, angles 81 to 103°]", "Te": "3 O at 1.89 Å [TeO₃ trigonal pyramid]", "O1": "2 W at 1.85 and 2.03 Å (167° apart)", "O2": "1 Te at 1.89 Å, 1 W at 2.02 Å (Te–O–W 143°) and 1 Ba at 2.88 Å", "O3": "1 W at 1.78 Å and 3 Ba (1 at 2.80 and 2 at 2.91 Å)", "O4": "1 Te at 1.89 Å, 1 W at 2.15 Å (Te–O–W 122°) and 2 Ba at 2.86 and 3.29 Å", "O5": "2 W at 1.80 and 2.18 Å (166° apart) and 1 Ba at 3.06 Å", "O6": "1 W at 1.75 Å and 1 Ba at 2.68 Å"}, "shortest_distances_of_other_pairs_Å": {"Ba–W": 3.7, "W–W": 3.86}, "lowest_mixture_of_other_formulas": [{"formula": "BaWO4", "space_group": "I4_1/a", "share_of_atoms": 0.462, "formation_energy_eV_per_atom": -2.875, "structure_is_from": "the Materials Project"}, {"formula": "WO3", "space_group": "Pbcn", "share_of_atoms": 0.308, "formation_energy_eV_per_atom": -2.313, "structure_is_from": "the Materials Project"}, {"formula": "TeO2", "space_group": "P4_32_12", "share_of_atoms": 0.231, "formation_energy_eV_per_atom": -1.056, "structure_is_from": "the Materials Project"}], "energy_above_that_mixture_meV_per_atom": -8}, "measured": ["Measured: volume 14.80 Å³/atom (296 K, diffraction)."], "structure": {"cell": {"a": 14.033, "b": 5.594, "c": 9.883}, "sites": [["Ba", "4c", 0.1071, 0.25, 0.0579], ["W", "4c", 0.1721, 0.25, 0.4512], ["W", "4c", 0.4796, 0.25, 0.7702], ["Te", "4c", 0.3681, 0.25, 0.2007], ["O", "4c", 0.0694, 0.25, 0.5691], ["O", "4c", 0.2442, 0.25, 0.2749], ["O", "4c", 0.441, 0.25, 0.5984], ["O", "8d", 0.0825, 0.0016, 0.8078], ["O", "8d", 0.087, 0.002, 0.332], ["O", "8d", 0.2348, 0.0094, 0.5209]], "relaxed_in": "r²SCAN", "before_relaxation": {"source": "a calculated one from the Materials Cloud three-dimensional crystals database, as copied in the data set Massive Atomic Diversity", "space_group": "Pnma", "cell": {"a": 14.093, "b": 5.572, "c": 9.701}, "sites": [["Ba", "4c", 0.112, 0.25, 0.0556], ["W", "4c", 0.1668, 0.25, 0.4485], ["W", "4c", 0.4806, 0.25, 0.7627], ["Te", "4c", 0.3677, 0.25, 0.1865], ["O", "4c", 0.0613, 0.25, 0.5613], ["O", "4c", 0.2444, 0.25, 0.2788], ["O", "4c", 0.4414, 0.25, 0.5868], ["O", "8d", 0.083, 0.0108, 0.805], ["O", "8d", 0.0886, 0.0038, 0.3261], ["O", "8d", 0.226, 0.0049, 0.5312]]}}, "notes_on_the_results": {"notes": ["DFT reaches this structure both by itself and after a learned potential has taken the relaxation's first steps. No distortion of lower symmetry was looked for, except any that an order of spins or orbitals brings, so the crystal may be unstable against one.", "Through its 12 O, Ba shares faces with 2 Ba and 4 W, an edge with 1 Te, and corners with 2 Ba, 2 W and 3 Te. Through its 6 O, W1 shares a face with 1 Ba, and corners with 2 Ba, 3 W (W–O–W 166 to 167°) and 1 Te. Through its 6 O, W2 shares faces with 3 Ba, and corners with 3 W (W–O–W 166 to 167°) and 2 Te. Through its 3 O, Te shares an edge with 1 Ba, and corners with 3 Ba and 3 W.", "Another structure of this formula, a measured one (COD 4113868) in space group P2_1, lies 8 meV per atom above the crystal.", "The relaxed crystal is itself among the listed phases, and the Materials Project or the COD lists a sample in its space group.", "No moments survive from a start with parallel spins.", "The band gap is indirect, from a point near k = (0, 0.23, 0) to Γ. At their nearest, the two edges' k-points lie 0.26 Å⁻¹ apart. The least direct gap lies at a point near k = (0, 0.2, 0). Here k is in the reciprocal axes of the conventional cell.", "Its band edges weren't searched for again with spin–orbit coupling, so its gap with that may be too wide."]}, "run_times": {"relaxation_and_ground_state": ["The learned potential PET-MAD, first guess at the structure, which DFT may not use (52 atoms): 24 s on 4 vCPUs (AMD EPYC).", "Our DFT code, r²SCAN single point, 3 runs (52 atoms): from 18 s (60 k-points) to 22 s (16 k-points, spin-polarised) on 16 vCPUs (AMD EPYC), summing to 60 s.", "Our DFT code, r²SCAN single point (52 atoms, 8 k-points): 36 s on 4 vCPUs (AMD EPYC).", "Our DFT code, r²SCAN relaxation, 2 runs (52 atoms): 26 s (8 k-points, 8 steps) and 27 s (16 k-points, 9 steps) on 16 vCPUs (AMD EPYC).", "Our DFT code, r²SCAN single point with band energies, 3 runs (52 atoms, 16 k-points): from 10 s (bands at 7 k-points) to 27 s (bands at 37 k-points) on 16 vCPUs (AMD EPYC), summing to 60 s.", "Our DFT code, r²SCAN+SOC single point with band energies (52 atoms, 8 k-points, bands at 14 k-points): 45 s on 16 vCPUs (AMD EPYC).", "Together these used 62 vCPU-minutes."]}}